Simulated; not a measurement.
{"subject": "Diffusion of one Cu adatom at a B step (with a triangular microfacet) of Pd(111)", "series": ["Adatoms at a B step (with a triangular microfacet) of Pd(111), in which the adatom changes", "Cu adatoms at a B step (with a triangular microfacet) of metals' close-packed faces, in which the substrate's metal changes"], "substrate": "The cell has Pd₉₆ and one adatom, in 10.96 × 12.85 Å at 90°, and is 24.9 Å high. It was cut from the fcc crystal (a = 3.875 Å in PBEsol), with close-packed rows along x, and its lowest 48 atoms are held. The slab is the vicinal (3 3 2) face, whose straight steps have no kinks and lie only five or six rows apart. The clean slab was relaxed in each semilocal method, also from one random shake, which found nothing lower by over 0.02 eV. No other reconstruction was tried, whatever the real face does.", "method": {"PBEsol": "Plane-wave PAW in the DFT code, with a cutoff of 420 eV (the middle of a smooth one), 3 × 3 k-points centred on Γ, Gaussian smearing of 0.15 eV extrapolated to zero, and a dipole correction. Sites and saddles were run without spin, unless a test of each found a lower magnetic state. Each site and saddle is converged to 0.03 eV/Å on DFT's own forces, and each saddle's DFT curvature along its path is negative or nearly zero, unless a doubt says otherwise. Forces had an SCF tolerance of 1e-6 eV an atom, which is looser than the default. Each energy had the default, and the program's search for lower electronic states. In a magnetic slab that search keeps the order of the slab's moments.", "r²SCAN+rVV10": "Converged in the same way at its own lattice constant (+0.4%), with a cutoff of 450 eV. Its points began at PBEsol's, and it had no search of its own for other sites or paths.", "RPBE": "Converged in the same way at its own lattice constant (+2.7%), with a cutoff of 420 eV. Its points began at PBEsol's, and it had no search of its own for other sites or paths.", "search": "The learned potential PET-MAD-S v1.6.0 and then PET-OMAD-S v1.0.0, corrected to this case's 26 PBEsol points, proposed the structures. From 19 unlike places it found 7 sites and traced 5 paths between sites, and 3 exchanges with one surface atom, of which DFT followed the lowest if it came within about 0.6 eV of the hops. Every energy here is DFT's, but which sites a saddle joins, and the stability of each point in other directions, rest on that corrected potential.", "left_out": "The energies have no zero-point or thermal part, and no spin–orbit coupling. The cell is neutral, and the surface has no defects but those named."}, "known_errors": ["Against 5 measured barriers along steps, r²SCAN+rVV10's median error is 35% (0.27 eV), and against 10 measured Ehrlich–Schwoebel barriers it is 0.15 eV (120% of their mean size), with 0.68 eV the worst. PBEsol's are 39% and 136%, and RPBE's 30% and 98%. Always guessing the median measured value would err by 18% and 0.05 eV (44%), so both miss our marks. It was noticed afterwards that one measured descent probably counts from a trap at the step's brink. Counted so, r²SCAN+rVV10's median error falls to 0.10 eV (85%), which still misses. Real steps have kinks, at which descent can be easier. On flat faces, mostly of metals, r²SCAN+rVV10's barriers have a median error of 26% against 87 measurements, which misses our mark of 20%.", "Against 26 measured adsorption energies of metal atoms, nearly all on metals, r²SCAN+rVV10's median error is 26% (0.53 eV; always guessing the measured median gives 15%), and it binds too strongly in 21. That misses our mark of 10%.", "A harder search from other starts, begun on another potential, was made for 7 random cases of this sort (1 slower one had not ended, and may do worse). It changed none of 27 barriers by over 0.03 eV, and 1 more had a value in only one of the searches. Rearranged structures are only met by chance, and it met one over 0.1 eV below the usual search's lowest in none of those cases.", "In 4 random cases at steps, one more layer with a finer k-mesh and more vacuum changed barriers by a mean of 0.02 eV (4% of their mean size) and at most 0.05 eV, and adsorption energies by a mean of 0.01 eV (1% or less of their mean size) and at most 0.01 eV. It changed one case's Ehrlich–Schwoebel barriers by more, from +0.09 to -0.06 eV by a hop, and from -0.07 to -0.16 by exchange. Wider terraces weren't tried. "], "meanings": "An adsorption energy is from the clean slab and the free atom, and is negative where the atom binds. The terrace's hop runs along the step, between the first and second rows behind the edge's own. A barrier for descending counts from the lowest site at the brink, or from the terrace's if the brink has none. An Ehrlich–Schwoebel barrier is the descent's saddle less that of the terrace's hop. In an exchange the adatom takes the place of an atom of the edge, and pushes it out to the step's foot. Exchange on the terrace and along the foot isn't covered, though on some (100) faces it is the terrace's easier move.", "doubts": ["Some of these results are doubtful; see the notes after them."], "energies_eV": {"barrier for hopping on the terrace": {"PBEsol": 0.116, "r²SCAN+rVV10": 0.116, "RPBE": 0.102}, "barrier for hopping along the step's foot": {"PBEsol": 0.368, "r²SCAN+rVV10": 0.376, "RPBE": 0.302}, "barrier for descending by a hop": {"PBEsol": 0.624, "r²SCAN+rVV10": 0.62, "RPBE": 0.484}, "Ehrlich–Schwoebel barrier, by a hop": {"PBEsol": 0.55, "r²SCAN+rVV10": 0.554, "RPBE": 0.408}, "barrier for descending by exchange": {"PBEsol": 0.351, "r²SCAN+rVV10": 0.292, "RPBE": 0.302}, "Ehrlich–Schwoebel barrier, by exchange": {"PBEsol": 0.277, "r²SCAN+rVV10": 0.226, "RPBE": 0.226}, "energy at the step's foot, from the terrace": {"PBEsol": -0.728, "r²SCAN+rVV10": -0.757, "RPBE": -0.552}, "adsorption energy at the step's foot": {"PBEsol": -3.978, "r²SCAN+rVV10": -4.017, "RPBE": -2.952}}, "agreement_between_methods": ["The barrier for hopping along the step's foot spans 0.074 eV among these 3 methods, or 21% of their mean size.", "The adsorption energy at the step's foot spans 1.065 eV among these 3 methods, or 29% of their mean size.", "Of descent by a hop and descent by exchange, descent by exchange is lower in PBEsol, r²SCAN+rVV10 and RPBE.", "They agree on the sign of each energy that more than one of them gives."], "rates_per_second": {"about": "At 25, 100, 250 and 400 °C, for crossing one copy of that saddle from the site that its barrier counts from, by transition-state theory with no tunnelling or recrossing. Every method takes PBEsol's prefactors, which treat the adatom alone, on a held slab, as a quantum harmonic oscillator. The prefactors haven't been checked against measurements, and an error of 0.1 eV in a barrier changes a rate 49-fold at 25 °C and 5.6-fold at 400 °C.", "hopping on the terrace": {"prefactor": "2.2e12, 2.2e12, 2.2e12, 2.2e12 (from vibrations of 2.9, 3.0 and 5.8 THz at the site, and 4.0 and 5.9 THz across the saddle)", "note": "The barrier is under 3 kT from 250 °C in PBEsol, r²SCAN+rVV10 and RPBE. The motion is then no longer by separate hops, and the rate is only a scale.", "PBEsol": "2.4e10, 5.9e10, 1.7e11, 3.0e11", "r²SCAN+rVV10": "2.4e10, 5.9e10, 1.7e11, 3.0e11", "RPBE": "4.1e10, 9.2e10, 2.3e11, 3.8e11", "fastest_over_slowest": "1.7, 1.5, 1.4, 1.3"}, "hopping along the step's foot": {"prefactor": "2.3e12, 2.3e12, 2.3e12, 2.3e12 (from vibrations of 2.9, 4.4 and 5.4 THz at the site, and 4.8 and 6.1 THz across the saddle)", "PBEsol": "1.4e6, 2.5e7, 6.7e8, 4.1e9", "r²SCAN+rVV10": "1.0e6, 1.9e7, 5.6e8, 3.6e9", "RPBE": "1.8e7, 1.9e8, 2.9e9, 1.3e10", "fastest_over_slowest": "18, 10, 5.2, 3.6"}, "descending by a hop": {"prefactor": "2.4e12, 2.4e12, 2.4e12, 2.4e12 (from vibrations of 2.9, 2.9 and 5.8 THz at the site, and 3.6 and 5.6 THz across the saddle)", "PBEsol": "6.9e1, 9.0e3, 2.3e6, 5.1e7", "r²SCAN+rVV10": "8.0e1, 1.0e4, 2.6e6, 5.5e7", "RPBE": "1.6e4, 7.0e5, 5.2e7, 5.7e8", "fastest_over_slowest": "2.3e2, 78, 22, 11"}, "descending by exchange": {"prefactor": "2.2e12, 2.2e12, 2.2e12, 2.2e12 (assumed to be that for hopping on the terrace, so these rates may be tenfold off or more)", "PBEsol": "2.6e6, 4.0e7, 9.1e8, 5.2e9", "r²SCAN+rVV10": "2.5e7, 2.5e8, 3.4e9, 1.4e10", "RPBE": "1.7e7, 1.8e8, 2.7e9, 1.2e10", "fastest_over_slowest": "9.9, 6.3, 3.7, 2.8"}}, "sites_and_saddles_in_PBEsol": {"terrace site": {"nearest_neighbours_A": "2 Pd at 2.45, 1 Pd at 2.46", "distance_beyond_the_edge's_row_A": -3.04, "height_over_the_edge's_row_A": 1.93, "most_displaced_atom_of_the_slab": "Pd, by 0.06 Å", "adatom's_Bader_charge_e": 0.23, "adatom's_Hirshfeld_moment_muB": 0.0, "change_in_the_work_function_eV": -0.28, "atoms_around_the_adatom_A": "Cu 0.00 0.00 0.00; Pd -1.42 1.06 -1.69; Pd 1.42 1.07 -1.69; Pd 0.00 -1.30 -2.09; Pd 0.00 3.33 -1.36; Pd 2.74 -1.26 -2.06; Pd -2.74 -1.26 -2.06"}, "saddle on the terrace": {"energy_over_the_terrace_site_eV": 0.116, "nearest_neighbours_A": "2 Pd at 2.39", "distance_beyond_the_edge's_row_A": -3.47, "height_over_the_edge's_row_A": 1.93, "most_displaced_atom_of_the_slab": "Pd, by 0.13 Å", "adatom's_Bader_charge_e": 0.23, "adatom's_Hirshfeld_moment_muB": 0.0, "change_in_the_work_function_eV": -0.27, "adatom's_rough_share_of_the_motion_along_the_path": 0.96, "atoms_around_the_adatom_A": "Cu 0.00 0.00 0.00; Pd 0.70 1.55 -1.67; Pd -0.77 -0.90 -2.08; Pd 1.98 -0.83 -1.91; Pd -2.05 1.42 -1.55; Pd 0.64 -3.15 -2.40; Pd 3.41 1.47 -1.61; Pd -0.72 3.77 -1.29; Pd -3.48 -0.85 -2.00; Pd 0.64 0.35 -4.08"}, "site at the brink": {"energy_over_the_terrace_site_eV": 0.042, "nearest_neighbours_A": "3 Pd at 2.46", "distance_beyond_the_edge's_row_A": -1.48, "height_over_the_edge's_row_A": 1.91, "most_displaced_atom_of_the_slab": "Pd, by 0.07 Å", "adatom's_Bader_charge_e": 0.22, "adatom's_Hirshfeld_moment_muB": 0.0, "change_in_the_work_function_eV": -0.26, "atoms_around_the_adatom_A": "Cu 0.00 0.00 0.00; Pd -1.40 -0.51 -1.95; Pd 1.40 -0.51 -1.95; Pd 0.00 1.86 -1.61; Pd 0.00 -2.79 -2.32; Pd -2.74 1.80 -1.61; Pd 2.74 1.80 -1.61; Pd 0.00 0.76 -4.01"}, "saddle of the descent by a hop": {"energy_over_the_terrace_site_eV": 0.666, "nearest_neighbours_A": "2 Pd at 2.40", "distance_beyond_the_edge's_row_A": 1.07, "height_over_the_edge's_row_A": 1.64, "most_displaced_atom_of_the_slab": "Pd, by 0.06 Å", "adatom's_Bader_charge_e": 0.19, "adatom's_Hirshfeld_moment_muB": 0.0, "change_in_the_work_function_eV": -0.22, "adatom's_rough_share_of_the_motion_along_the_path": 0.97, "atoms_around_the_adatom_A": "Cu 0.00 0.00 0.00; Pd 1.42 -0.75 -1.78; Pd -1.42 -0.75 -1.78; Pd 0.00 0.59 -3.65; Pd 0.00 -3.03 -2.12; Pd 4.12 -0.75 -1.79; Pd -4.12 -0.76 -1.79; Pd 1.37 2.90 -3.29; Pd -1.37 2.90 -3.29"}, "saddle of the descent by exchange": {"energy_over_the_terrace_site_eV": 0.393, "nearest_neighbours_A": "1 Pd at 2.37, 1 Pd at 2.41, 1 Pd at 2.49", "distance_beyond_the_edge's_row_A": -0.89, "height_over_the_edge's_row_A": 1.45, "most_displaced_atom_of_the_slab": "Pd, by 0.90 Å, with its neighbours 1 Cu at 2.37, 1 Pd at 2.54, 1 Pd at 2.56, 1 Pd at 2.76, 1 Pd at 2.80 Å", "adatom's_Bader_charge_e": 0.2, "adatom's_Hirshfeld_moment_muB": 0.0, "change_in_the_work_function_eV": -0.13, "adatom's_rough_share_of_the_motion_along_the_path": 0.32, "atoms_around_the_adatom_A": "Cu 0.00 0.00 0.00; Pd -0.23 2.03 -1.21; Pd 1.25 -1.25 -1.64; Pd -1.54 -1.17 -1.58; Pd 2.42 1.12 -1.23; Pd -2.85 1.16 -1.26; Pd -0.17 0.16 -3.52; Pd -0.17 -3.48 -1.99"}, "site at the step's foot": {"energy_over_the_terrace_site_eV": -0.728, "nearest_neighbours_A": "1 Pd at 2.43, 2 Pd at 2.56, 2 Pd at 2.59", "distance_beyond_the_edge's_row_A": 2.27, "height_over_the_edge's_row_A": -0.19, "most_displaced_atom_of_the_slab": "Pd, by 0.17 Å", "adatom's_Bader_charge_e": 0.22, "adatom's_Hirshfeld_moment_muB": 0.0, "change_in_the_work_function_eV": -0.04, "atoms_around_the_adatom_A": "Cu 0.00 0.00 0.00; Pd 0.00 -0.96 -2.24; Pd 1.38 1.40 -1.65; Pd -1.38 1.40 -1.65; Pd 1.37 -2.19 -0.18; Pd -1.37 -2.19 -0.18; Pd 2.75 -0.89 -2.09; Pd -2.75 -0.89 -2.09; Pd 0.00 3.70 -1.30"}, "saddle along the step's foot": {"energy_over_the_terrace_site_eV": -0.36, "nearest_neighbours_A": "1 Pd at 2.38, 1 Pd at 2.39, 2 Pd at 2.61", "distance_beyond_the_edge's_row_A": 2.21, "height_over_the_edge's_row_A": -0.17, "most_displaced_atom_of_the_slab": "Pd, by 0.19 Å", "adatom's_Bader_charge_e": 0.24, "adatom's_Hirshfeld_moment_muB": 0.0, "change_in_the_work_function_eV": -0.07, "adatom's_rough_share_of_the_motion_along_the_path": 0.89, "atoms_around_the_adatom_A": "Cu 0.00 0.00 0.00; Pd 0.00 1.56 -1.80; Pd 0.00 -2.39 -0.14; Pd -1.36 -0.85 -2.06; Pd 1.36 -0.85 -2.06; Pd 2.72 -2.23 -0.19; Pd -2.73 -2.23 -0.19; Pd 2.74 1.45 -1.70; Pd -2.74 1.45 -1.70; Pd 0.00 -3.26 -2.62"}}, "clean_surface": {"work_function_eV": {"PBEsol": 5.19, "r²SCAN+rVV10": 5.08, "RPBE": 4.87}, "largest_Hirshfeld_moment_of_an_atom_muB": {"PBEsol": 0.0, "r²SCAN+rVV10": 0.47, "RPBE": 0.37}}, "free_atom": {"moment_muB": {"PBEsol": 1.0, "r²SCAN+rVV10": 1.0, "RPBE": 1.0}}, "notes_on_the_results": {"doubts": ["For the terrace site, saddle on the terrace, site at the brink, saddle of the descent by a hop, saddle of the descent by exchange, site at the step's foot, saddle along the step's foot and clean slab, the program warned in PBEsol that it couldn't rule out a lower magnetic state.", "The clean slab is magnetic in r²SCAN+rVV10 (up to 0.47 μB on an atom) and RPBE (up to 0.37 μB on an atom), but not in PBEsol. That magnetism may be an error of the functional, which its values then carry."]}, "run_times": ["r²SCAN+rVV10 relaxation of a bulk metal in the DFT code (1 atoms): 9 s on 8 vCPUs (AMD EPYC).", "r²SCAN+rVV10 relaxation of a clean slab (96 atoms): 2,330 s on 16 vCPUs (Intel Xeon).", "PBEsol relaxation of a bulk metal in the DFT code (1 atoms): 7 s on 8 vCPUs (AMD EPYC).", "PBEsol relaxation of a clean slab, 2 runs (96 atoms): 336 to 835 s each on 16 vCPUs (AMD EPYC, AMD EPYC 9755).", "search for sites and paths on the learned potential PET-MAD-S v1.6.0 (97 atoms): 230 s on 8 vCPUs (Intel Xeon).", "PBEsol single points that steer the search in the DFT code, 4 runs (97 atoms): 12 to 33 s each on one H100.", "search for sites and paths on the learned potential PET-OMAD-S v1.0.0, corrected to the DFT points so far, 2 runs (97 atoms): 237 to 283 s each on 8 vCPUs (AMD EPYC).", "PBEsol points that settle a minimum, and its search for lower states, in the DFT code, 3 runs (97 atoms): 60 to 68 s each on one H100.", "PBEsol points that settle a saddle, and its search for lower states, in the DFT code, 4 runs (97 atoms): 52 to 71 s each on one H100.", "PBEsol single point of a clean slab, with the search for lower states, in the DFT code (96 atoms): 1,041 s on 16 vCPUs (AMD EPYC).", "PBEsol states of a free atom in the DFT code (1 atoms): 11 s on 8 vCPUs (AMD EPYC).", "PBEsol single points for the adatom's vibrations in the DFT code, 6 runs (97 atoms): 22 to 25 s each on one H100.", "r²SCAN+rVV10 single point of a clean slab, with the search for lower states, in the DFT code (96 atoms): 1,230 s on 16 vCPUs (AMD EPYC 9755).", "r²SCAN+rVV10 states of a free atom in the DFT code (1 atoms): 31 s on 8 vCPUs (AMD EPYC).", "r²SCAN+rVV10 points that settle a minimum, and its search for lower states, in the DFT code, 3 runs (97 atoms): 37 to 42 s each on one H100.", "r²SCAN+rVV10 points that settle a saddle, and its search for lower states, in the DFT code, 4 runs (97 atoms): 46 to 52 s each on one H100.", "RPBE relaxation of a bulk metal in the DFT code (1 atoms): 12 s on 8 vCPUs (AMD EPYC).", "RPBE relaxation of a clean slab, 2 runs (96 atoms): 258 to 980 s each on 16 vCPUs (AMD EPYC 9755).", "RPBE single point of a clean slab, with the search for lower states, in the DFT code (96 atoms): 571 s on 16 vCPUs (AMD EPYC).", "RPBE states of a free atom in the DFT code (1 atoms): 11 s on 8 vCPUs (AMD EPYC).", "RPBE points that settle a minimum, and its search for lower states, in the DFT code, 3 runs (97 atoms): 30 to 36 s each on one H100.", "RPBE points that settle a saddle, and its search for lower states, in the DFT code, 4 runs (97 atoms): 35 to 37 s each on one H100."]}